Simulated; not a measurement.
{"formula": "YIrIn4Ga", "space_group": "P4/mmm", "property": "electric field gradients and quadrupole couplings", "method": {"name": "r²SCAN", "program": "dft", "known_error": "These runs use's own PAW data, which differ from the ground state's."}, "notes": ["The gradients are for atoms at rest. Vzz is the tensor's principal value of largest size. A coupling is the size of eQVzz/h, for the isotope's tabulated quadrupole moment Q (Stone, IAEA, INDC(NDS)-0833, 2021).", "Spin–orbit coupling is left out, which can move the gradients at and beside Ir and In. In our tests it moved some heavy elements' by next to nothing, and Bi's in Bi₂Se₃ by over half."], "caution": "Some of these results are doubtful; see the notes after them.", "values": {"sites": {"Y": {"Vzz_1e21_V_per_m2": -0.75, "asymmetry": 0.0}, "Ir": {"Vzz_1e21_V_per_m2": 5.09, "asymmetry": 0.0, "Vzz_axis": "along c", "isotope": "191Ir", "quadrupole_coupling_size_MHz": 100, "highest_NQR_line_MHz": 50.2}, "In": {"Vzz_1e21_V_per_m2": 22.2, "asymmetry": 0.53, "isotope": "115In", "quadrupole_coupling_size_MHz": 415, "highest_NQR_line_MHz": 67.6}, "Ga": {"Vzz_1e21_V_per_m2": 3.9, "asymmetry": 0.0, "isotope": "69Ga", "quadrupole_coupling_size_MHz": 16.1, "highest_NQR_line_MHz": 8.07}}}, "structure": {"cell": {"a": 4.579, "c": 7.37}, "sites": [["Y", "1a", 0, 0, 0], ["Ir", "1b", 0, 0, 0.5], ["In", "4i", 0, 0.5, 0.2966], ["Ga", "1c", 0.5, 0.5, 0]], "relaxed_in": "r²SCAN", "starting_structure": "a calculated one from the Open Quantum Materials Database"}, "ground_state": {"method": "r²SCAN", "program": "dft", "energy_above_hull_meV_per_atom": 58, "magnetic_order": "none"}, "notes_on_the_results": {"notes": ["By Löwdin's projections in the DFT code, Ir's d orbitals hold 8.24 electrons, and dxy + dx²−y² − (dxz + dyz)/2 − dz² is +0.01, with z along the axis of Vzz. These counts move charge from anions to cations, so they compare only between sites with like neighbours, and to about 0.03 electron. A positive imbalance makes Vzz more positive, but uneven p orbitals, which aren't counted, often outweigh it.", "The gradient at Ir is less sure than the known error says.", "At Y, In and Ga, a coarser mesh of k-points may change the gradient by up to a quarter, or by 0.04 × 10²¹ V/m² where it is small."]}, "run_times": {"this_property": ["r²SCAN single point with electric field gradients (7 atoms, 2,592 k-points): 74 s on 4 vCPUs (Intel Xeon).", "r²SCAN single point with electric field gradients on a coarser k-mesh as a check (7 atoms, 1,210 k-points): 17 s on 4 vCPUs (Intel Xeon).", "r²SCAN single point (7 atoms, 576 k-points): 18 s on 4 vCPUs (AMD EPYC).", "Together these used 7.3 vCPU-minutes."]}}